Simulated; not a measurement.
{"formula": "La2MgZnTe5", "space_group": "Cmc2_1", "property": "point defect", "of": {"defect": "Zn on Mg's site"}, "method": {"name": "r²SCAN+rVV10 supercell at one k-point, searched from several starting structures in PBEsol, corrected for its size, and set against HSE06's band edges", "program": "VASP 6.6.1, with our DFT code for the band edges and the permittivity, and pydefect 0.10.1 for the correction"}, "notes": ["Charges from +2 to −4 were calculated, in a supercell of 54 atoms whose images lie 11.5 Å apart. There, at one mean-value k-point, away from Γ, VASP relaxed 24 defect structures with PBEsol, and then, with r²SCAN+rVV10, the best at each charge that the defect held. A relaxation stops, often at its first step in the second functional, once it is predicted to gain under 4 meV more in the first or 8 meV in the second, and that gain is counted. One that runs out of steps may have up to 50 meV left. The size correction (after Kumagai and Oba) uses a static permittivity of 19 to 20 by axis.", "The remaining notes are on the crystal's structure and ground state.", "Without spin–orbit coupling, a narrow gap in r²SCAN+rVV10 of a compound of Sb, Te, Hg or Tl can be too wide as well as too narrow.", "With spin–orbit coupling a gap in r²SCAN+rVV10 is usually too narrow, so it needn't be nearer the real one than the gap without."], "caution": "Some of these results are doubtful; see the notes after them.", "values": {"host_band_gap_eV": 1.37, "stable_charges": [0], "transition_levels": [], "formation_energy_with_fermi_level_at_valence_band_top_eV": {"0": 0.65, "-1": 2.41, "-2": 4.29}, "formation_energy_with_fermi_level_in_mid_gap_eV": 0.65, "growth_for_these_energies": {"favours_the_defect": "most", "chemical_potentials_from_elements_at_0_K_eV": {"Zn": -0.03, "Mg": -1.02}, "in_equilibrium_with": ["the phases into which the crystal would decompose, in its place", "solid MgTe from the Materials Project", "solid ZnTe from the Materials Project"]}}, "structure": {"cell": {"a": 4.366, "b": 19.011, "c": 12.95}, "sites": [["La", "4a", 0, 0.1132, 0], ["La", "4a", 0, 0.1307, 0.3839], ["Mg", "4a", 0, 0.2025, 0.6738], ["Zn", "4a", 0, 0.4367, 0.2318], ["Te", "4a", 0, 0.0468, 0.6246], ["Te", "4a", 0, 0.2861, 0.0231], ["Te", "4a", 0, 0.3103, 0.3335], ["Te", "4a", 0, 0.3544, 0.688], ["Te", "4a", 0, 0.4977, 0.9078]], "relaxed_in": "r²SCAN+rVV10", "starting_structure": "a calculated one from the Alexandria database"}, "ground_state": {"method": "r²SCAN+rVV10", "program": "our DFT code", "energy_above_hull_meV_per_atom": 21, "magnetic_order": "none"}, "notes_on_the_results": {"notes": ["Aligned by the mean electrostatic potential, HSE06's valence-band top lies 0.24 eV below r²SCAN+rVV10's, and its conduction-band bottom 0.07 eV above r²SCAN+rVV10's, whose gap is 1.06 eV with the supercell's settings. These values leave out spin–orbit coupling, which narrows the ground state's gap by 0.20 eV. Unless it is said below, a deep level stays put while those edges move, so its depth changes by that edge's shift.", "The defect is neutral at every Fermi level, with no level in the gap. No negative state was found to be stable in the gap (though the crossing (0/−1) lies only 0.38 eV inside the conduction band).", "At a charge of 0, it has 5 Te at 2.68 to 3.24 Å, where Mg had 6 Te at 2.89 to 3.03 Å and 2 Zn at 3.51 Å (of which 2 Zn are now 3.73 Å away and 1 Te is now 3.32 Å away), and lies 0.4 Å off the site.", "These energies put the crystal 21 meV per atom above its competing phases of other formulas, which is within the functional's error, so it is taken as level with them, which narrows the chemical potentials' range or fixes them.", "Much of the conduction-band bottom lies on La, whose 4f levels r²SCAN+rVV10 misplaces, so the defect's levels are less sure than usual.", "With the Fermi level at the valence-band top, the formation energy is 6.36 eV at a charge of −3 and 8.58 eV at −4. By these runs those charges are never stable, and in a larger cell the defect may not keep them.", "At a charge of −1 and −2, where it isn't stable, the last carriers may be the band's own, which only so small a cell holds near the defect. An electron that might trap itself beside it wasn't sought. Only the nearest neighbours are listed, so longer bonds may be left out."], "on_the_method": {"known_error": "This sort of defect wasn't checked systematically, but donors' levels deeper than 0.1 eV were 0.4 eV from measured ones on average, and anion vacancies' 0.6 eV; formation energies were 0.5 eV off for Schottky and Frenkel pairs, nearly all in halides, and a like calculation of neutral oxygen vacancies was 0.8 eV off."}}, "run_times": {"this_property": ["Our DFT code, r²SCAN single point, 2 runs (18 atoms): 21 s (20 k-points) and 51 s (80 k-points) on 4 vCPUs (AMD EPYC).", "Our DFT code, r²SCAN single point with band energies (18 atoms, 20 k-points, bands at 48 k-points): 22 s on 16 vCPUs (AMD EPYC).", "Our DFT code, r²SCAN single point with band energies, 2 runs (18 atoms): 28 s (60 k-points, bands at 4 k-points) and 34 s (20 k-points, bands at 16 k-points) on 4 vCPUs (AMD EPYC).", "Our DFT code, HSE06 single point with band energies (18 atoms, 48 k-points, bands at 1 k-point): 13 min on 32 vCPUs (AMD EPYC).", "Our DFT code, r²SCAN DFPT Γ-point phonons, permittivity and Born charges with their ground state (18 atoms, 81 k-points, further k-points of its own for the field's response): 5.0 min on 16 vCPUs (AMD EPYC).", "pydefect, finite-size charge corrections, 25 runs: 2 to 3 s each on 4 vCPUs, summing to 51 s.", "Its runs, timed or not, include those on the perfect crystal, and any on an element, but not those behind its hull of competing phases."]}}